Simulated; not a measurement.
{"step": "SiFCH3* → SiCH3* + F*", "face": "NiSi(111)", "about": "Part of a network of reactions for the thermal atomic layer deposition of NiSi on itself. The slab was cut from the crystal at rev-vdW-DF2's lattice (a = 5.156, b = 3.364, c = 5.600 Å), and is 8.2 Å thick, with its lowest 57% of atoms held and Ni and Si outermost. In rev-vdW-DF2 it had the lowest surface energy, by only 1 to 3%, of 39 endings of 9 low-index faces that aren't polar, each in its smallest cell, at chemical potentials midway between those of the film's equilibria with its two neighbouring solids. In rev-vdW-DF2's tests of this slab with Cl, CO and an adatom, a finer k-mesh than the energies' moved an energy of adsorption by up to 0.01 eV (0.8%), a wider cell (where the site was the same) by 0.009 eV (0.7%), and more held layers by 0.03 eV (2.3%), where the percentages are of those energies' mean size.", "method": "Plane-wave PAW DFT in our DFT code. rev-vdW-DF2 made the structures and vibrations, from starts that learned potentials proposed, and r²SCAN+rVV10, optB88-vdW and RPBE are single points on those structures. optB88-vdW is close kin to rev-vdW-DF2, so their agreement shows little, and RPBE has no dispersion, so it binds large fragments too weakly. A star marks what is adsorbed. Each fragment is alone in its cell on a clean face, where a film that grows is crowded and rough. Energies are electronic, with no zero-point energy unless they say so. The slab is Ni42Si48, with its lowest 51 atoms held, in a cell of 1.16 nm² by 25 Å, with a dipole correction. Its k-mesh is 2×2 shifted for structures and 3×3 shifted for energies, which are extrapolated from a Gaussian smearing of 0.2 eV. Each energy had a search for lower electronic states. rev-vdW-DF2's also tested for a magnet, and the other methods have spin only where it found one. Wavenumbers are with the slab held still, so by the reduced mass the stretch of a bond to one of its atoms is too low, by up to about half where that atom is much the lighter. Reactants and products are each at their lowest found, and apart, from runs that aren't among those timed here. Atoms count as bonded within 1.22 times the sum of their covalent radii plus 0.1 Å, and hollows of different stacking aren't told apart.", "search": "The learned potential PET-MAD began 18 scans and 40 guesses with the bonds half made, and refined the lowest, which it also tried at 24 other places. Another learned potential climbed from 32 copies of the lowest tops. DFT tried 4 of the lowest paths, and a lower one may exist. Moves between sites and conformers are taken to be faster than the step. One calculator jumped between all these structures, which is the likely cause of any warning on its trajectory's energy.", "known_errors": ["Against 15 barriers of small molecules on Ru, Rh, Ir and NiAl, derived from measurements (three are those of functionals that match molecular beams, one of them RPBE), the mean absolute error was 0.41 eV (46% of the mean size) in rev-vdW-DF2, 0.50 (55%) in r²SCAN+rVV10, 0.35 (39%) in optB88-vdW and 0.16 (18%) in RPBE. On average rev-vdW-DF2 put the 7 from the gas 0.56 eV (77%) too low, the 5 splittings on the surface 0.29 eV (31%) too low and the 3 recombinations 0.28 eV (22%) too high. In rev-vdW-DF2, 29 differences between them of over 0.2 eV (0.87 on average) were 58% off, and 86% had the right sign. So rev-vdW-DF2 missed our pass mark (0.2 eV and 25%, with differences under 50% off and 85% right in sign). RPBE met it. Trends between faces are barely tested. No measured case had a halogen, a precursor or a large ligand, or was on Mo or a silicide.", "A random 162 steps were searched again on PET-MAD alone, about three times as hard and from another seed. In rev-vdW-DF2 its top was over 0.1 eV lower (about 14% of a typical barrier) in 24, and that much higher in 11. Only 10 of the lower ones were converged saddles that lead to the products, and those were at most 0.5 eV lower.", "As a test of the program alone, VASP made r²SCAN+rVV10 single points on the same structures for 1099 steps of smaller fragments without spin. Its barriers differed from our DFT code's by a mean 0.004 eV (0.6% of their mean size), and by at most 0.03."], "outcome": "The top is a saddle that was converged on DFT's forces, with a negative curvature along its mode. DFT relaxations from its two sides gave the structures before and after it. Those could stop at 0.05 eV/Å, so either may be a shelf and no true minimum.", "top_above_the_reactants_eV": {"rev-vdW-DF2": 0.46, "r²SCAN+rVV10": 0.39, "optB88-vdW": 0.52, "RPBE": 0.69, "range": "0.30 eV, 58% of their mean size (0.13 eV without RPBE)"}, "reaction_energy_eV": {"rev-vdW-DF2": -0.84, "r²SCAN+rVV10": -1.06, "optB88-vdW": -0.73, "RPBE": -0.75, "range": "0.33 eV, 39% of their mean size (0.33 eV without RPBE)", "signs": "agree"}, "rates": {"about": "By transition-state theory, at kT/h over the highest in free energy of the top and the two sides, with no tunnelling, diffusion or count of equivalent paths. Where two fragments meet, a constant is per site, and is to be multiplied by both coverages. The adsorbate's atoms vibrate harmonically on a rigid slab, with imaginary modes and those under 50 cm⁻¹ raised to that, which understates the entropy of what is loosely bound.", "°C": [200, 300, 400], "forward": {"rev-vdW-DF2_zero_point_change_to_the_top_eV": -0.02, "rev-vdW-DF2_prefactor_over_the_top_at_300_°C_per_s": "1.8e+12", "log10_rate_constant_per_s": {"rev-vdW-DF2": [7.5, 8.4, 9.0], "r²SCAN+rVV10": [8.3, 9.0, 9.5], "optB88-vdW": [6.9, 7.9, 8.6], "RPBE": [5.1, 6.4, 7.3], "range": [3.2, 2.6, 2.2], "range_without_RPBE": [1.4, 1.1, 0.9]}}, "backward": {"rev-vdW-DF2_zero_point_change_to_the_top_eV": -0.01, "rev-vdW-DF2_prefactor_over_the_top_at_300_°C_per_s": "2.8e+12", "log10_rate_constant_per_s": {"rev-vdW-DF2": [-1.3, 1.1, 2.8], "r²SCAN+rVV10": [-2.9, -0.2, 1.7], "optB88-vdW": [-0.8, 1.5, 3.2], "RPBE": [-2.8, -0.1, 1.8], "range": [2.1, 1.7, 1.5], "range_without_RPBE": [2.1, 1.7, 1.5]}}}, "in_rev-vdW-DF2": {"apart": {"SiFCH3*": "Si to 2 Si", "SiCH3*": "Si to 2 Ni and 3 Si", "F*": "F to 1 Si"}, "along_the_path": {"before": {"eV_against_the_top_on_the_structures_mesh": -0.14, "parting_Si5–F6_Å": 1.65, "bonded": "Si to 2 Si"}, "top": {"eV_against_the_top_on_the_structures_mesh": 0.0, "parting_Si5–F6_Å": 2.01, "bonded": "Si to 1 Ni and 2 Si; F to 1 Si"}, "after": {"eV_against_the_top_on_the_structures_mesh": -1.03, "parting_Si5–F6_Å": 3.95, "bonded": "Si to 1 Ni and 3 Si; F to 1 Si"}}, "at_the_top": {"bonds_to_the_slab_Å": {"Si5–Si(s)": [2.29, 2.3], "Si5–Ni(s)": [2.84], "F6–Si(s)": [1.82]}, "own_bonds_Å": {"C1–H2": 1.1, "C1–H3": 1.1, "C1–H4": 1.1, "C1–Si5": 1.88, "Si5–F6": 2.01}, "bader_charge_e": -0.52, "bader_charges_e": {"C1": -0.71, "H2": 0.04, "H3": 0.04, "H4": 0.04, "Si5": 0.97, "F6": -0.9}, "work_function_eV": {"clean": 4.92, "with_it": 4.49}, "d_band_centre_of_the_bonded_atoms_when_clean_eV": -2.19, "largest_move_of_a_slab_atom_Å": 0.26, "wavenumbers_cm-1": "117i 99 116 119 168 182 246 336 388 690 754 766 1214 1392 1395 2948 3037 3042", "structure_Å": "C1 0.00 0.00 2.85; H2 0.90 -0.07 3.47; H3 -0.43 1.00 2.95; H4 -0.74 -0.74 3.18; Si5 0.43 -0.30 1.05; F6 1.15 -2.13 1.46; Ni(s) 1.06 -1.33 -1.52; Si(s) -1.14 -0.53 -0.60; Si(s) 2.18 0.41 -0.28; Si(s) 1.89 -2.89 -0.02"}}, "run_times": ["a search for a fragment's poses with the learned potential PET-MAD (96 atoms): 700 s on 16 vCPUs (AMD EPYC).", "a search for a step's saddles with the learned potential PET-MAD (96 atoms): 1,503 s on 16 vCPUs (AMD EPYC).", "rev-vdW-DF2 search for a saddle and its ends in our DFT code, with the learned potential PET-MAD choosing the steps, 2 runs (96 atoms): 508 to 1,196 s each on 16 vCPUs (AMD EPYC).", "rev-vdW-DF2 relaxation of a slab in our DFT code (90 atoms): 40 s on 16 vCPUs (AMD EPYC).", "rev-vdW-DF2 single point on a slab in our DFT code, with a search for lower electronic states, 3 runs (90 to 96 atoms): 27 to 431 s each on 16 vCPUs (AMD EPYC).", "r²SCAN+rVV10 single point on a slab in our DFT code, with a search for lower electronic states, 2 runs (90 to 96 atoms): 126 to 133 s each on 16 vCPUs (AMD EPYC).", "optB88-vdW single point on a slab in our DFT code, with a search for lower electronic states, 2 runs (90 to 96 atoms): 44 to 93 s each on 16 vCPUs (AMD EPYC).", "RPBE single point on a slab in our DFT code, with a search for lower electronic states, 2 runs (90 to 96 atoms): 29 to 68 s each on 16 vCPUs (AMD EPYC).", "searches for saddles and their ends with a learned potential, and not DFT (96 atoms): 14 s on one shared H100.", "rev-vdW-DF2 force constants of an adsorbate by finite differences in our DFT code (96 atoms): 758 s on 16 vCPUs (AMD EPYC)."]}